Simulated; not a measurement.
{"formula": "RbNa2LiH4", "space_group": "Cmcm", "property": "spin–orbit splittings at the band edges", "method": {"name": "r²SCAN with spin–orbit coupling", "program": "dft", "known_error": "In our tests on 11 semiconductors with no atom heavier than tellurium, r²SCAN's split-off energies were typically 5% under the measured ones (in Carrier and Wei, arXiv:cond-mat/0403409), while its gaps are usually too narrow, and its spin splittings have had only one test against measurement (Sakano et al., arXiv:1205.3005)."}, "notes": ["The bands, and so the gap, were made self-consistent with spin–orbit coupling, with no atom moved.", "The crystal has an inversion, which with time reversal keeps every level twofold, so no band's spins are split.", "Coordinates of k are in the reciprocal axes of the conventional cell.", "The remaining notes are on the crystal's structure and ground state.", "The gap in r²SCAN is typically 20 to 30% too narrow, by our tests."], "values": {"r²SCAN_gap_without_the_coupling_eV": 4.21, "r²SCAN_gap_with_the_coupling_eV": 4.21, "valence_top_at": "near k = (0.46, 0, 0)", "conduction_bottom_at": "Γ", "valence_spin_splitting_meV": 0, "valence_spin_splitting_coefficient_α_eV_Å": 0, "conduction_spin_splitting_meV": 0, "conduction_spin_splitting_coefficient_α_eV_Å": 0}, "structure": {"cell": {"a": 3.516, "b": 12.096, "c": 11.718}, "sites": [["Rb", "4c", 0, 0.0987, 0.25], ["Na", "8f", 0, 0.3642, 0.0441], ["Li", "4c", 0, 0.8281, 0.25], ["H", "4a", 0, 0, 0], ["H", "4c", 0, 0.4014, 0.25], ["H", "8f", 0, 0.2559, 0.6188]], "relaxed_in": "r²SCAN", "starting_structure": "a calculated one from the Alexandria database"}, "ground_state": {"method": "r²SCAN", "program": "dft", "energy_above_hull_meV_per_atom": 20, "magnetic_order": "none"}, "notes_on_the_results": {"notes": ["Without the coupling, neither edge is a threefold level that lies clear of the other bands, so no split-off energy is given."]}, "run_times": {"this_property": ["r²SCAN+SOC single point with band energies (16 atoms, 48 k-points, with a search for the band edges over many further k-points): 9 s on 16 vCPUs (Intel Xeon)."]}}